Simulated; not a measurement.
{"formula": "ZrO2", "space_group": "Fm-3m", "property": "lattice thermal conductivity", "of": {"temperature_K": 300}, "method": {"name": "harmonic phonons by finite displacements in r²SCAN", "program": "Our DFT code for the forces and phonopy 4.13 for the interpolation, with our own scripts for the force constants and sums", "known_error": "In our tests of r²SCAN, 11 of 136 crystals with a measured structure had an imaginary mode, and in 7 crystals whose lowest mode was at 20i to 73i cm⁻¹, VASP's lay within 9 cm⁻¹ of it."}, "notes": ["The remaining notes are on the crystal's structure and ground state.", "A real form can lie above another if it is made at high pressure or temperature. DFT can also misrank two forms, as r²SCAN puts rutile above anatase, and hcp Co above bcc.", "The gap in r²SCAN is typically 20 to 30% too narrow, by our tests."], "values": {"conductivity_W_per_m_K": null}, "structure": {"cell": {"a": 5.089}, "sites": [["Zr", "4a", 0, 0, 0], ["O", "8c", 0.25, 0.25, 0.25]], "relaxed_in": "r²SCAN", "starting_structure": "a measured one from the Crystallography Open Database"}, "ground_state": {"method": "r²SCAN", "program": "our DFT code", "energy_above_hull_meV_per_atom": 56, "magnetic_order": "none"}, "notes_on_the_results": {"notes": ["No conductivity was calculated, since the Boltzmann equation needs every phonon to be real.", "There are imaginary modes at 4 of the 19 wavevectors that were calculated. The lowest calculated mode is 217i cm⁻¹ at X. It has 100% of its kinetic energy on O, and moves the atoms mostly along the wavevector. O moves furthest. So the crystal would distort at 0 K, unless zero-point motion prevents it. Heat can make such a structure stable, which harmonic phonons can't show.", "The remaining notes are on the crystal's structure and ground state.", "The crystal lies 56 meV per atom above another structure of this formula, a measured one (COD 2300296) in space group P2_1/c."]}, "run_times": {"this_property": ["Our DFT code, r²SCAN single point, 15 runs: from 5 s (3 atoms, 8×8×8 k-mesh) to 26 s (12 atoms, 128 k-points) on 4 vCPUs, summing to 3.8 min.", "Our DFT code, r²SCAN single point, 26 runs (24 atoms, 64 k-points): 10 to 18 s each on 16 vCPUs, summing to 5.2 min.", "Our DFT code, r²SCAN DFPT permittivity and Born charges with their ground state (3 atoms, 7×7×7 k-mesh, 7×7×7 k-mesh for the density and further k-points of its own for the field's response): 6 s on 4 vCPUs (AMD EPYC).", "phonopy, phonon spectrum and thermal properties from given force constants (3 atoms): 3 s on 4 vCPUs (AMD EPYC).", "phonopy, phonon density of states from given force constants (3 atoms): 8 s on 4 vCPUs (AMD EPYC).", "Together these used 99 vCPU-minutes."]}}